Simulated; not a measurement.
{"formula": "CuFeS2", "space_group": "I-42d", "property": "sound speeds, the Debye temperature, and rough estimates of the thermal conductivity", "method": {"name": "Christoffel's equation for sound, starting from the crystal as relaxed in vdW-DF2", "program": "VASP 6.6.1", "run_in": "vdW-DF2", "by_quantity": ["Debye temperature, longitudinal speed of sound, transverse speed of sound: vdW-DF2, from the elastic constants"], "in_general": "The elastic constants, from strained cells in the ground state's own method, give the speeds and the Debye temperature. Cahill's model gives the conductivity of a glass, and Slack's formula a rough one for the crystal, with no scattering calculated and the anharmonicity guessed from Poisson's ratio. In our test on 51 measured crystals, with r²SCAN's elastic constants, Slack's was typically off by a factor of 2.6, either way. The ground state's own program gives the stresses. Our own scripts fit the elastic constants to them, and apply the published formulas.", "caveats": ["The ground state's runs didn't search the filling of the open d or f shell, so a state of lower energy, perhaps with a gap, may have been missed."]}, "values": {"longitudinal_sound_speed_of_a_polycrystal_in_km/s": 4.94, "shear_sound_speed_of_a_polycrystal_in_km/s": 2.47, "Debye_mean_of_the_sound_speeds_in_km/s": 2.76, "highest_sound_speed_in_any_direction_in_km/s": 5.17, "lowest_sound_speed_in_any_direction_in_km/s": 2.04, "acoustic_impedance_of_a_polycrystal_in_MRayl": 19.1, "Debye_temperature_from_the_elastic_constants_in_K": 304, "least_lattice_thermal_conductivity_at_300_K_by_Cahill's_model_in_W/(m_K)": 0.7, "lattice_thermal_conductivity_at_300_K_by_Slack's_formula_in_W/(m_K)": null}, "structure": {"cell": {"a": 5.426, "c": 10.689}, "sites": [["Cu", "4a", 0, 0, 0], ["Fe", "4b", 0, 0, 0.5], ["S", "8d", 0.2639, 0.25, 0.125]], "relaxed_in": "vdW-DF2", "starting_structure": "a measured one from the Crystallography Open Database"}, "notes_on_the_results": {"notes": ["Sound, from the elastic constants by VASP's vdW-DF2: in a polycrystal 4.94 km/s lengthwise and 2.47 in shear, from a bulk modulus of 62.8 GPa, a shear modulus of 23.7 GPa and a density of 3.87 g/cm³. Its acoustic impedance is 19.1 MRayl.", "The three waves' speeds in km/s are 4.68, 2.81 and 2.80 along a; 4.65, 2.81 and 2.81 along c. Over all directions they range from 2.04 to 5.17.", "Debye temperature: 304 K, from a mean speed of 2.76 km/s, which is over the single crystal's directions and weights the slowest waves most.", "Cahill's model gives 0.70 W/(m K) at 300 K for the conductivity that its lattice would have as a glass, which is roughly the least that it could have.", "In vdW-DF2 it is a metal, whose electrons carry and scatter heat, so Slack's estimate is left out."]}, "run_times": {"this_calculation": ["The learned potential PET-OMat, finite-difference Hessian to precondition DFT's relaxation, 5 runs (8 atoms): 8 to 11 s each on 4 vCPUs (Intel Xeon), summing to 49 s.", "VASP, vdW-DF2 relaxation in a fixed cell for the elastic constants, 5 runs (8 atoms, 13×13×13 k-mesh, spin-polarised): from 12 min (1 step) to 2.5 h (4 steps) on 16 vCPUs, summing to 7.5 h.", "Together these used 120 vCPU-hours."]}}